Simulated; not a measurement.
{"formula": "CrPt12In3", "space_group": "P4/mmm", "property": "altermagnetism and spin splitting", "method": {"name": "r²SCAN", "program": "dft", "known_error": "Its classing of a given order agreed with a second analysis for all 137 antiferromagnets in our tests, so it is as sure as the calculated order and structure."}, "notes": ["In the calculated order, spins are opposed in half of the Cr–Cr pairs at 4.00 Å and in all at 5.65 Å. The real crystal's pattern can be another.", "The values leave out spin–orbit coupling.", "The remaining notes are on the crystal's structure and ground state.", "r²SCAN puts the magnetic metals Cr, Fe and Co too low in energy beside many of their compounds, so one that has been made can seem unstable, most of all where that element is among its competing phases.", "r²SCAN can give a metal moments that are too large, or that the real one lacks, and can choose the wrong order."], "values": {"is_altermagnet": false, "largest_spin_moment_within_a_sphere_μB": 2.98}, "structure": {"cell": {"a": 3.997, "c": 15.86}, "sites": [["Cr", "1a", 0, 0, 0], ["Pt", "1c", 0.5, 0.5, 0], ["Pt", "1d", 0.5, 0.5, 0.5], ["Pt", "2h", 0.5, 0.5, 0.2447], ["Pt", "4i", 0, 0.5, 0.1172], ["Pt", "4i", 0, 0.5, 0.3728], ["In", "1b", 0, 0, 0.5], ["In", "2g", 0, 0, 0.2471]], "relaxed_in": "r²SCAN", "starting_structure": "a calculated one from the Alexandria database"}, "ground_state": {"method": "r²SCAN", "program": "dft", "energy_above_hull_meV_per_atom": 1, "magnetic_order": "antiferromagnetic"}, "notes_on_the_results": {"notes": ["It isn't an altermagnet, since a translation takes one spin's atoms to the other's, which makes the two spins' bands the same at every k-point. None of the orders that were searched is one."]}}